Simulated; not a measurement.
{"series": "the O 1s line of O that is bonded to three W and one Hf at an interface, from that of the monoclinic HfO₂(010) there, by the stack", "what_changes": "the stack, and the atom's own place and strain", "about": "These values are gathered from the members' own records, and the series may have further members that aren't given here. A pair of members is compared in the methods that have both. The methods disagree on it if two put it in opposite orders, each by more than any stated margin, and it's otherwise too close to tell if one is within that margin. Signs are counted likewise. A percentage is null where the mean size is within the margin. Agreement between methods doesn't show that they're right.", "quantities": [{"quantity": "its shift, in eV", "methods_and_checks": ["XPS binding energies by ΔSCF in VASP 6.6.1, with plane waves to 420 eV and PAW potentials, in the meta-GGA r²SCAN, the meta-GGA LAK and the GGA PBEsol, each self-consistent. A binding energy is the total energy with one core electron taken from one atom, less the ground state's, with the atoms held. The valence electrons relax about the hole. The hole is spherical and has no spin, and the other core electrons are frozen, so there are no multiplets, spin–orbit splittings, satellites or widths. The structures were relaxed beforehand in our DFT code's r²SCAN. The runs have the one k-point (¼, ¼, 0), 0.2 eV of Gaussian smearing and no spin. The electron goes to the Fermi level, so the cell stays neutral. The hole's periodic images are removed by this study's own model of a Gaussian charge between grounded plates, with the oxide's calculated optical permittivity. The metal's electrons screen the hole, partly on its own atom, whose gain is counted in the bands within about 1 eV of the Fermi level. Holes are made only in the metal and within about 5.5 Å of it, since in so small a cell a further one and its images can pull the oxide's conduction band down to the Fermi level. Each binding energy is calculated as a difference from the same line in a gas, and put on an absolute scale by the measured O 1s at 539.9 eV in H₂O (as given in Huang, J. Chem. Theory Comput., 20, 7990, 2024). A shift uses no measured value. Against measurements, this study's HSE06 values (r²SCAN's at metals) were off on average by 0.32 eV (28.4%) in 55 shifts of atoms at interfaces or defects (with the right sign in 50 of the 51 of 0.3 eV or more), 0.33 eV (12.1%) in 16 shifts between layers (with the right sign in 16 of the 16 of 0.3 eV or more) and 0.42 eV (42% of a typical shift of 1 eV) in 38 lines counted from another element's or from a metal's Fermi level. Our marks are 25% with nine right signs in ten for each of the first two groups, and 0.5 eV for the third. By those, the first misses. Without GeO₂'s values, whose miss led us to change Ge's PAW file, the first group was 0.29 eV (26.6%) off, and the first misses. 49 more measured values have no calculated one. A measured peak's assignment to a bonding is itself often inferred, and some were measured on another shell, as Ga's and Ge's 3d. Of the shifts in the first two groups, O's 12 were 0.50 eV (32.1%) off. As a test of the frozen core, HSE06's shifts between gas molecules were set against all-electron ΔSCF in PySCF: O 1s was, on average over 15 shifts, 0.02 eV (1%) off. Each value is one atom's, in one small model, and atoms of one bonding differ by a few tenths of an eV in a glass. The core is frozen but for the hole."], "members": [{"member": "O241 in a stack of monoclinic HfO₂(010) between W(110) electrodes, 1.3 Å outside the electrode's outer plane at interface 2", "note": "At a gate the oxide's mean line has the screening of up to three holes, which the metal screens unevenly, so it's uncertain by a few tenths of an eV.", "r²SCAN": 0.29, "LAK": 0.26, "PBEsol": 0.4}, {"member": "O77 in a stack of monoclinic HfO₂(010) between W(110) electrodes with 5.6 more O per nm², 1.2 Å outside the electrode's outer plane at interface 1", "note": "At a gate the oxide's mean line has the screening of up to three holes, which the metal screens unevenly, so it's uncertain by a few tenths of an eV.", "r²SCAN": 0.31, "LAK": 0.26, "PBEsol": 0.43}], "agreement": {"margin": 0.1, "all methods": {"on_each_member's_sign": {"agree": 2, "disagree": 0}, "on_each_pair's_order": {"agree": 0, "disagree": 0, "too_close_to_tell": 1}}, "LAK against r²SCAN": {"on_each_member's_sign": {"agree": 2, "disagree": 0}, "on_each_pair's_order": {"agree": 0, "disagree": 0, "too_close_to_tell": 1}, "mean_difference": -0.04, "mean_absolute_difference_as_percent_of_the_mean_size": 13.3, "mean_absolute_difference_in_changes_between_members_as_percent_of_their_mean_size": null}, "PBEsol against r²SCAN": {"on_each_member's_sign": {"agree": 2, "disagree": 0}, "on_each_pair's_order": {"agree": 0, "disagree": 0, "too_close_to_tell": 1}, "mean_difference": 0.115, "mean_absolute_difference_as_percent_of_the_mean_size": 38.3, "mean_absolute_difference_in_changes_between_members_as_percent_of_their_mean_size": null}}}]}